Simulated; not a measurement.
{"formula": "FeNi4Pt4", "space_group": "I4/mmm", "property": "magnetic ground state among collinear orders", "method": {"name": "r²SCAN", "program": "dft", "known_error": "On metals of V to Ni other than oxides and halides in our tests, it told rightly whether a magnet has a net moment or is an antiferromagnet in 82 of 96, made strong magnets' net moments 14% too large on average, and gave moments to 13 of 22 that have no magnetic order. Its competing phases and elements may have used any of our builds. Put on one zero, their energies agreed within 0.13 meV per atom in nine of ten, but about one magnetic run in fifty ended in another state."}, "notes": ["The moments are spins alone, and a site's is that within a sphere whose radius is about 0.4 of its atom's shortest bond.", "The values with spin–orbit coupling rest on a further run, with no atom moved and the spins started along c. All the others leave it out.", "Moments that are too large can reverse the polarisation's sign, as they do in iron.", "In our tests r²SCAN made most magnetic metals' net moments too large, a few by over half. A weak moment can be several times too large, and even a large one may not be real."], "caution": "Some of these results are doubtful; see the notes after them.", "structure": {"cell": {"a": 7.868, "c": 3.775}, "sites": [["Fe", "2a", 0, 0, 0], ["Ni", "8h", 0.3389, 0.3389, 0], ["Pt", "8i", 0.3198, 0, 0]], "relaxed_in": "r²SCAN", "starting_structure": "a calculated one from the Alexandria database"}, "values": {"magnetic_order": "ferromagnetic", "kind_of_order_is_decided_in_this_method": true, "net_moment_μB_per_formula_unit": 8.1, "magnetisation_T": 0.81, "site_moments_μB": {"Fe": 3.34, "Ni": 0.94, "Pt": 0.36}, "spin_polarisation_at_fermi_level_percent": -48, "with_spin_orbit": {"sizes_of_spin_moments_μB": {"Fe": 3.34, "Ni": 0.93, "Pt": 0.36}, "net_spin_moment_μB_per_formula_unit": 8.09}, "without_it_on_the_same_k_points": {"sizes_of_spin_moments_μB": {"Fe": 3.35, "Ni": 0.95, "Pt": 0.37}, "net_spin_moment_μB_per_formula_unit": 8.24}, "list_of_orders": [{"order": "parallel spins", "energy_meV_per_magnetic_atom": 0}, {"order": "spins opposed in none of the Fe–Fe pairs at 3.77 Å and 1/4 at 5.87 Å", "energy_meV_per_magnetic_atom": 22}, {"order": "spins opposed in none of the Fe–Fe pairs at 3.77 Å and half at 5.87 Å", "energy_meV_per_magnetic_atom": 42}, {"order": "spins opposed in none of the Fe–Fe pairs at 3.77 Å and all at 5.87 Å", "energy_meV_per_magnetic_atom": 52}, {"order": "spins opposed in all of the Fe–Fe pairs at 3.77 Å and half at 5.87 Å", "energy_meV_per_magnetic_atom": 120}]}, "ground_state": {"method": "r²SCAN", "program": "dft", "energy_above_hull_meV_per_atom": 0}, "notes_on_the_results": {"notes": ["By their coarse meshes of k-points, the list's energies can be several meV off.", "The polarisation is averaged over about 0.1 eV, and is negative since it favours the minority spin.", "This is the lowest state found from seven collinear starts. The list's distances and energies, per Fe or Ni atom, are from rougher runs with fewer k-points, on the structure relaxed from parallel spins. With the two compared states relaxed and with the full k-points, the best other state of short period (spins opposed in none of the pairs at 3.77 Å and half at 5.87 Å) lies 40 meV per Fe or Ni atom higher. An order that turns over less often, as with two layers up and two down, or unevenly, as with one spin in four, lies closer to parallel spins, at +22 meV per Fe or Ni atom in the rougher runs, but isn't counted as the best other state. The list leaves out further states, from +144 up."]}}